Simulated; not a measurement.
{"molecule": "Ta(NEt)Cl3", "what": "How trichloro(ethylimido)tantalum ionises, takes up an electron and breaks into ions, in the gas", "formula": "C2H5Cl3NTa", "ligands": {"NEt": "ethylimido"}, "about": "Each species is calculated as one molecule in vacuum, in its lowest form found. Molecules are chosen to fill series, and some have never been made.", "series": ["The ions of TaCl3X (X doubly bound), in the gas", "The ions of Ta(NEt)X3, in the gas", "Ions by the loss of X from TaCl3X (X doubly bound), in the gas", "Ions by the loss of NEt from Ta(NEt)X3, in the gas", "Ions by the loss of Cl from TaCl3X (X doubly bound), in the gas", "Ions by the loss of X from Ta(NEt)X3, in the gas"], "method": {"program": "PySCF 2.15.1, with density fitting. Our own code converges most of its orbitals, by direct minimisation, moves the atoms, and does some of its sums in a faster order.", "structures": "Relaxed in ωB97X-D3(BJ) and def2-TZVP (def2-SVP on C and H past 12 atoms), with core potentials beyond Kr, and with diffuse s and p functions for an anion. Differences of its forces gave the harmonic vibrations. Hirshfeld's charges and spins rest on spherical, spin-restricted Hartree–Fock atoms in their ground configurations, with fractional fillings.", "search": "A neutral's shapes, conformers and spins were searched with the learned potential OrbMol-v2, and then with DFT. Each ion was relaxed in its likely spins, first in def2-SVP, from the neutral's structure, from forms that the potential proposed and, with up to 8 atoms, from stretched and bent ones. It's the lowest form that any start reached, even if its bonds changed. Other isomers weren't searched for, and may lie lower. For NEt⁺, a low form with other bonds that the search had passed over was then tried in ωB97M-V. Whatever its spin, such a further form is given only if, with the shared terms, it's over 0.05 eV below the first in ωB97M-V, and below it in another functional too.", "energies": "Differences of single points on those structures, with all electrons and scalar relativity (X2C), in x2c-TZVPPall with diffuse s, p and d functions (on H, x2c-TZVPall with a diffuse s). Each electronic state is the lowest found in ωB97X-D3(BJ), and the other methods start from it. Open shells are unrestricted, and so is a singlet where that was found to lower it. The main method is ωB97M-V, whose VV10 term is added after convergence, and B2GP-PLYP is a double hybrid. Each species has the spin that is lowest in ωB97M-V, unless all three other functionals put another lower. PBE0, and r²SCAN more so, tend to spread a hole or an extra electron too widely, which makes such ions too stable. An anion counts only if it holds its electron, in ωB97M-V and at its own structure, since the energy of one that doesn't depends on the basis.", "CCSD(T)": "On BHandHLYP's determinant of the same state, in x2c-QZVPPall with diffuse s to f functions (on H, x2c-TZVPPall with diffuse s and p). The empty orbitals are cut to the natural ones with fillings over about 10⁻⁴, and MP2 adds the rest. The valence is correlated, with the outer core of groups 1 to 12 and the filled d shell of groups 13 and 14. It isn't extrapolated to a complete basis.", "shared_terms": "Every method's value includes the same spin–orbit shift, from two-component X2C with Boettger's screening, in a split-valence basis, with 30% exact and 70% non-collinear Slater exchange, whose spin part is scaled where a transition metal's spin would otherwise change. In tests that scaling itself lowered a state by up to 0.14 eV (2% of an ionisation energy), and which states had it isn't recorded. The shift can also miss much of a degenerate level's lowering, which matters most in small radicals of heavy metals. Adiabatic values and thresholds are for 0 K, with the same unscaled zero-point energies. Vertical ones have none. An affinity is positive where the anion lies below the neutral.", "neutrals_whose_search_was_refined_in_PBE0-D3(BJ)_in_dft": ["Ta(NEt)Cl3", "TaCl3", "Ta(NEt)Cl2"]}, "checks_against_measurements": ["On 24 measured vertical ionisation energies of transition metals' compounds (d⁰ and d¹⁰ halides and oxides, metallocenes and two carbonyls), ωB97M-V is off by a mean of 0.22 eV (2.3%), which passes the limit of 5% that was set beforehand, as do its trends. It had no case like this one, so this counts as unchecked.", "On 23 measured adiabatic ionisation energies of transition metals' compounds (small oxides, carbonyls, Cp compounds and three monofluorides), ωB97M-V is off by a mean of 0.22 eV (2.9%), which passes the limit of 5% that was set beforehand, as do its trends. It had no case like this one, so this counts as unchecked.", "On 36 measured adiabatic electron affinities of transition metals' compounds (mostly oxides and carbonyls, with only two halides), ωB97M-V is off by a mean of 0.20 eV (9.8%), which passes the limit of 12% that was set beforehand, as do its trends. It had no case like this one, so this counts as unchecked.", "On 14 measured vertical detachment energies (two thirds of them of metal halides' closed-shell anions), ωB97M-V is off by a mean of 0.13 eV (2.7%), but that is too few to judge. It gave no value for 1 more. Its mean signed error is -2.0%, and its largest is 0.22 eV. Its differences between related molecules are 17% off, and 5 of the 5 that are clearly not zero have the right sign. The other methods' mean errors are PBE0-D3(BJ) 11.1% on 14, r²SCAN-D4 15.0% on 14, B2GP-PLYP-D3(BJ) 5.4% on 14, CCSD(T) 1.2% on 14.", "On 16 measured thresholds of dissociative ionisation (of halomethanes, three hydrides and three carbonyls), ωB97M-V is off by a mean of 0.25 eV (2.1%), which passes the limit of 3% that was set beforehand, as do its trends. It had no case like this one, so this counts as unchecked.", "Vertical affinities and the other thresholds have no check of their own."], "check_of_the_search": "120 of these molecules, of up to 25 atoms, were drawn at random and calculated again from other starts, with twice the search. Of 63 main-group ones, 59 kept their ionisation energies and adiabatic affinity within 0.05 eV (about 0.5% of an ionisation energy), and in 1 a value changed by over 0.2 eV or only one search found the ion. Of 57 with a transition metal, 54 kept their ionisation energies and adiabatic affinity within 0.05 eV (about 0.5% of an ionisation energy), and in none a value changed by over 0.2 eV or only one search found the ion.", "check_in_a_second_code": "Psi4 1.11 repeated ωB97M-V's single points for 56 small molecules drawn at random, from its own first guess and with no search for the electronic state. Of 99 adiabatic ionisation energies and affinities, 88 agree within 0.02 eV (about 0.2% of an ionisation energy, or 1% of an affinity), and 9 differ by over 0.1 eV. In 8 of those Psi4's total energies are the higher, as they would be if it stopped in a higher state. The median difference is 0.3 meV. ", "doubts": ["Some of these results are doubtful; see the notes after them."], "ionisation": {"vertical_ionisation_energy": {"eV": {"ωB97M-V": 9.76, "PBE0-D3(BJ)": 9.57, "r²SCAN-D4": 9.4, "B2GP-PLYP-D3(BJ)": 9.97, "CCSD(T)": 10.02}, "agreement": "They agree on its sign, and span 0.62 eV (6% of ωB97M-V's).", "of_which_eV": {"spin–orbit": -0.02}}, "adiabatic_ionisation_energy": {"eV": {"ωB97M-V": 9.2, "PBE0-D3(BJ)": 9.03, "r²SCAN-D4": 8.89, "B2GP-PLYP-D3(BJ)": 9.39, "CCSD(T)": 9.44}, "agreement": "They agree on its sign, and span 0.55 eV (6% of ωB97M-V's).", "of_which_eV": {"zero-point": -0.08, "spin–orbit": 0.0}}, "the_ion's_relaxation_from_the_neutral's_structure_in_ωB97M-V_eV": -0.5, "the_orbital_that_is_emptied_in_ωB97M-V": {"percent_on": {"N 2p": 51, "Cl 3p": 16, "Ta 5d": 16, "H 1s": 10, "C 2p": 5}, "rms_radius_Å": 1.8, "without_that_electron_it_is_a": "doublet"}}, "attachment": {"vertical_electron_affinity": {"eV": {"ωB97M-V": 0.83, "PBE0-D3(BJ)": 0.74, "r²SCAN-D4": 0.64, "B2GP-PLYP-D3(BJ)": 0.55, "CCSD(T)": 0.63}, "agreement": "They agree on its sign, and span 0.28 eV (34% of ωB97M-V's).", "of_which_eV": {"spin–orbit": 0.13}}, "adiabatic_electron_affinity": {"eV": {"ωB97M-V": 1.24, "PBE0-D3(BJ)": 1.09, "r²SCAN-D4": 1.04, "B2GP-PLYP-D3(BJ)": 0.98, "CCSD(T)": 1.11}, "agreement": "They agree on its sign, and span 0.26 eV (21% of ωB97M-V's).", "of_which_eV": {"zero-point": 0.05, "spin–orbit": 0.02}}, "anion's_vertical_detachment_energy": {"eV": {"ωB97M-V": 1.83, "PBE0-D3(BJ)": 1.71, "r²SCAN-D4": 1.63, "B2GP-PLYP-D3(BJ)": 1.54, "CCSD(T)": 1.64}, "agreement": "They agree on its sign, and span 0.29 eV (16% of ωB97M-V's).", "of_which_eV": {"spin–orbit": 0.04}}, "the_ion's_relaxation_from_the_neutral's_structure_in_ωB97M-V_eV": -0.47, "the_extra_electron's_orbital_in_the_relaxed_anion_in_ωB97M-V": {"percent_on": {"Ta 5d": 69, "Cl 3p": 17, "Ta 6s": 6, "beyond the free atoms' filled and partly filled shells": 7}, "rms_radius_Å": 1.7, "without_that_electron_it_is_a": "singlet"}}, "breaking": {"a_threshold_is": "The least energy that an electron has to bring, for two parts at rest in their lowest forms. An ion can appear later than that, since no barrier or rate of breaking is calculated, and attachment happens only at the molecule's resonances, which aren't calculated either. A negative threshold means that the step gives out energy. To break a bond into neutrals or an ion pair, an electron usually has to excite the molecule first, which can take several eV more than the energy given. Only the breaks that are listed were calculated, and another, such as one within a ligand or the loss of H2 or HX, may need less.", "breaks": [{"parts": [{"species": "TaCl3", "name": "tantalum trichloride", "spins": {"TaCl3": "singlet", "TaCl3⁺": "doublet", "TaCl3⁻": "quartet"}, "in_ωB97M-V_eV": {"adiabatic ionisation energy": 7.69, "adiabatic electron affinity": 1.27}}, {"species": "NEt", "name": "ethylnitrene", "spins": {"NEt": "triplet", "NEt⁺": "doublet", "NEt⁻": "doublet"}, "in_ωB97M-V_eV": {"adiabatic ionisation energy, to NEt⁺ (rearranged)": 6.88, "adiabatic electron affinity": 0.22}, "notes": ["NEt⁺ has 1 stretched or broken C–C bond (2.59 Å) and 1 new C–N contact at a bonding distance (1.42 Å).", "In the search's def2-SVP, the lowest form with the neutral's bonds is a quartet 4.5 eV higher, which may not be a minimum."]}], "thresholds": [{"bond dissociation energy at 0 K": "Ta(NEt)Cl3 → TaCl3 + NEt", "eV": {"ωB97M-V": 5.94, "PBE0-D3(BJ)": 6.07, "r²SCAN-D4": 6.04, "B2GP-PLYP-D3(BJ)": 6.49, "CCSD(T)": 6.3}, "agreement": "They agree on its sign, and span 0.55 eV (9% of ωB97M-V's).", "of_which_eV": {"zero-point": -0.15, "spin–orbit": -0.12}}, {"dissociative ionisation": "e⁻ + Ta(NEt)Cl3 → TaCl3⁺ + NEt + 2 e⁻", "eV": {"ωB97M-V": 13.63, "PBE0-D3(BJ)": 13.59, "r²SCAN-D4": 13.52, "B2GP-PLYP-D3(BJ)": 14.0, "CCSD(T)": 13.89}, "agreement": "They agree on its sign, and span 0.48 eV (4% of ωB97M-V's).", "of_which_eV": {"zero-point": -0.13, "spin–orbit": 0.04}, "dissociation_energy_of_Ta(NEt)Cl3⁺_into_these_in_ωB97M-V_eV": 4.44}, {"dissociative ionisation": "e⁻ + Ta(NEt)Cl3 → TaCl3 + NEt⁺ (rearranged) + 2 e⁻", "eV": {"ωB97M-V": 12.82, "PBE0-D3(BJ)": 12.96, "r²SCAN-D4": 12.89, "B2GP-PLYP-D3(BJ)": 13.39, "CCSD(T)": 13.25}, "agreement": "They agree on its sign, and span 0.57 eV (4% of ωB97M-V's).", "of_which_eV": {"zero-point": -0.17, "spin–orbit": -0.12}, "dissociation_energy_of_Ta(NEt)Cl3⁺_into_these_in_ωB97M-V_eV": 3.62}, {"dissociative attachment": "e⁻ + Ta(NEt)Cl3 → TaCl3⁻ + NEt", "eV": {"ωB97M-V": 4.67, "PBE0-D3(BJ)": 4.65, "r²SCAN-D4": 4.75, "B2GP-PLYP-D3(BJ)": 5.26, "CCSD(T)": 5.0}, "agreement": "They agree on its sign, and span 0.61 eV (13% of ωB97M-V's).", "of_which_eV": {"zero-point": -0.17, "spin–orbit": 0.05}, "dissociation_energy_of_Ta(NEt)Cl3⁻_into_these_in_ωB97M-V_eV": 5.91}, {"dissociative attachment": "e⁻ + Ta(NEt)Cl3 → TaCl3 + NEt⁻", "eV": {"ωB97M-V": 5.72, "PBE0-D3(BJ)": 5.87, "r²SCAN-D4": 5.75, "B2GP-PLYP-D3(BJ)": 6.29, "CCSD(T)": 6.09}, "agreement": "They agree on its sign, and span 0.57 eV (10% of ωB97M-V's).", "of_which_eV": {"zero-point": -0.25, "spin–orbit": -0.12}, "dissociation_energy_of_Ta(NEt)Cl3⁻_into_these_in_ωB97M-V_eV": 6.96}, {"ion pair": "e⁻ + Ta(NEt)Cl3 → TaCl3⁻ + NEt⁺ (rearranged) + e⁻", "eV": {"ωB97M-V": 11.55, "PBE0-D3(BJ)": 11.54, "r²SCAN-D4": 11.61, "B2GP-PLYP-D3(BJ)": 12.15, "CCSD(T)": 11.94}, "agreement": "They agree on its sign, and span 0.61 eV (5% of ωB97M-V's).", "of_which_eV": {"zero-point": -0.19, "spin–orbit": 0.05}}]}, {"parts": [{"species": "Ta(NEt)Cl2", "name": "dichloro(ethylimido)tantalum", "spins": {"Ta(NEt)Cl2": "doublet", "Ta(NEt)Cl2⁺": "singlet", "Ta(NEt)Cl2⁻": "singlet"}, "in_ωB97M-V_eV": {"adiabatic ionisation energy": 7.81, "adiabatic electron affinity": 1.47}}, {"species": "Cl", "name": "chlorine atom", "spins": {"Cl": "doublet", "Cl⁺": "triplet", "Cl⁻": "singlet"}, "in_ωB97M-V_eV": {"adiabatic ionisation energy": 12.99, "adiabatic electron affinity": 3.59}}], "thresholds": [{"bond dissociation energy at 0 K": "Ta(NEt)Cl3 → Ta(NEt)Cl2 + Cl", "eV": {"ωB97M-V": 4.87, "PBE0-D3(BJ)": 4.89, "r²SCAN-D4": 4.95, "B2GP-PLYP-D3(BJ)": 4.99, "CCSD(T)": 4.87}, "agreement": "They agree on its sign, and span 0.12 eV (2% of ωB97M-V's).", "of_which_eV": {"zero-point": -0.05, "spin–orbit": -0.03}}, {"dissociative ionisation": "e⁻ + Ta(NEt)Cl3 → Ta(NEt)Cl2⁺ + Cl + 2 e⁻", "eV": {"ωB97M-V": 12.68, "PBE0-D3(BJ)": 12.6, "r²SCAN-D4": 12.67, "B2GP-PLYP-D3(BJ)": 12.62, "CCSD(T)": 12.64}, "agreement": "They agree on its sign, and span 0.08 eV (1% of ωB97M-V's).", "of_which_eV": {"zero-point": -0.03, "spin–orbit": -0.04}, "dissociation_energy_of_Ta(NEt)Cl3⁺_into_these_in_ωB97M-V_eV": 3.49}, {"dissociative ionisation": "e⁻ + Ta(NEt)Cl3 → Ta(NEt)Cl2 + Cl⁺ + 2 e⁻", "eV": {"ωB97M-V": 17.86, "PBE0-D3(BJ)": 17.86, "r²SCAN-D4": 17.98, "B2GP-PLYP-D3(BJ)": 17.88, "CCSD(T)": 17.77}, "agreement": "They agree on its sign, and span 0.21 eV (1% of ωB97M-V's).", "of_which_eV": {"zero-point": -0.05, "spin–orbit": -0.01}, "dissociation_energy_of_Ta(NEt)Cl3⁺_into_these_in_ωB97M-V_eV": 8.66}, {"dissociative attachment": "e⁻ + Ta(NEt)Cl3 → Ta(NEt)Cl2⁻ + Cl", "eV": {"ωB97M-V": 3.4, "PBE0-D3(BJ)": 3.58, "r²SCAN-D4": 3.7, "B2GP-PLYP-D3(BJ)": 3.55, "CCSD(T)": 3.32}, "agreement": "They agree on its sign, and span 0.38 eV (11% of ωB97M-V's).", "of_which_eV": {"zero-point": -0.08, "spin–orbit": -0.07}, "dissociation_energy_of_Ta(NEt)Cl3⁻_into_these_in_ωB97M-V_eV": 4.64}, {"dissociative attachment": "e⁻ + Ta(NEt)Cl3 → Ta(NEt)Cl2 + Cl⁻", "eV": {"ωB97M-V": 1.29, "PBE0-D3(BJ)": 1.37, "r²SCAN-D4": 1.38, "B2GP-PLYP-D3(BJ)": 1.48, "CCSD(T)": 1.35}, "agreement": "They agree on its sign, and span 0.19 eV (15% of ωB97M-V's).", "of_which_eV": {"zero-point": -0.05, "spin–orbit": 0.01}, "dissociation_energy_of_Ta(NEt)Cl3⁻_into_these_in_ωB97M-V_eV": 2.52}, {"ion pair": "e⁻ + Ta(NEt)Cl3 → Ta(NEt)Cl2⁺ + Cl⁻ + e⁻", "eV": {"ωB97M-V": 9.1, "PBE0-D3(BJ)": 9.08, "r²SCAN-D4": 9.1, "B2GP-PLYP-D3(BJ)": 9.11, "CCSD(T)": 9.12}, "agreement": "They agree on its sign, and span 0.04 eV (0% of ωB97M-V's).", "of_which_eV": {"zero-point": -0.03, "spin–orbit": 0.0}}]}], "notes": ["In ωB97M-V the lowest dissociative ionisation here is e⁻ + Ta(NEt)Cl3 → Ta(NEt)Cl2⁺ + Cl + 2 e⁻, at 12.68 eV. It's the lowest in the other methods too.", "In ωB97M-V the lowest dissociative attachment here is e⁻ + Ta(NEt)Cl3 → Ta(NEt)Cl2 + Cl⁻, at 1.29 eV. It's the lowest in the other methods too."]}, "structures": [{"species": "Ta(NEt)Cl3", "spin": "singlet", "in_ωB97X-D3(BJ)": {"parts": [{"part": "Ta", "count": 1, "Hirshfeld_charge_e": 0.63}, {"part": "NEt", "count": 1, "distances_Å": {"Ta–N": 1.737}, "Hirshfeld_charge_e": -0.18}, {"part": "Cl", "count": 3, "distances_Å": {"Ta–Cl": 2.295}, "Hirshfeld_charge_e": -0.15}], "angles_degrees": {"Cl–Ta–Cl": [112], "Cl–Ta–N": [107]}, "zero_point_energy_eV": 2.053, "atoms_Å": "Ta 0.000 0.000 0.000; C 0.766 -2.617 -2.871; C -0.164 -1.409 -2.835; N -0.112 -0.749 -1.563; H 0.484 -3.340 -2.104; H 0.716 -3.105 -3.847; H 1.798 -2.310 -2.688; H -1.198 -1.716 -3.025; H 0.112 -0.689 -3.613; Cl 1.579 -1.165 1.190; Cl 0.634 2.181 -0.333; Cl -2.074 -0.147 0.973"}}, {"species": "Ta(NEt)Cl3⁺", "spin": "doublet", "⟨S²⟩_in_ωB97M-V": 0.76, "starts_relaxed": {"by the learned potential": 24, "by DFT": 3}, "in_ωB97X-D3(BJ)": {"parts": [{"part": "Ta", "count": 1, "Hirshfeld_charge_e": 0.77, "Hirshfeld_spin": 0.09}, {"part": "NEt", "count": 1, "distances_Å": {"Ta–N": 1.859}, "Hirshfeld_charge_e": 0.21, "Hirshfeld_spin": 0.82}, {"part": "Cl", "count": 2, "distances_Å": {"Ta–Cl": 2.223}, "Hirshfeld_charge_e": 0.02, "Hirshfeld_spin": 0.05}, {"part": "Cl", "count": 1, "distances_Å": {"Ta–Cl": 2.233}, "Hirshfeld_charge_e": -0.01, "Hirshfeld_spin": -0.01}], "angles_degrees": {"Cl–Ta–Cl": [110, 115], "Cl–Ta–N": [107, 108]}, "zero_point_energy_eV": 1.973, "atoms_Å": "Ta 0.000 0.000 0.000; C -2.286 2.680 -2.112; C -2.564 1.315 -1.507; N -1.488 0.715 -0.853; H -3.191 3.059 -2.589; H -1.500 2.614 -2.867; H -1.978 3.389 -1.342; H -2.930 0.576 -2.246; H -3.397 1.327 -0.775; Cl 0.647 -1.747 -1.214; Cl 1.602 1.555 0.041; Cl -0.616 -0.496 2.081"}}, {"species": "Ta(NEt)Cl3⁻", "spin": "doublet", "⟨S²⟩_in_ωB97M-V": 0.75, "starts_relaxed": {"by the learned potential": 24, "by DFT": 3}, "in_ωB97X-D3(BJ)": {"parts": [{"part": "Ta", "count": 1, "Hirshfeld_charge_e": 0.4, "Hirshfeld_spin": 0.82}, {"part": "NEt", "count": 1, "distances_Å": {"Ta–N": 1.774}, "Hirshfeld_charge_e": -0.4, "Hirshfeld_spin": -0.01}, {"part": "Cl", "count": 1, "distances_Å": {"Ta–Cl": 2.372}, "Hirshfeld_charge_e": -0.29, "Hirshfeld_spin": 0.02}, {"part": "Cl", "count": 2, "distances_Å": {"Ta–Cl": 2.412}, "Hirshfeld_charge_e": -0.35, "Hirshfeld_spin": 0.08}], "angles_degrees": {"Cl–Ta–Cl": [89, 116], "Cl–Ta–N": [110, 113]}, "zero_point_energy_eV": 2.007, "atoms_Å": "Ta 0.000 0.000 0.000; C -2.687 1.162 -2.598; C -2.152 1.904 -1.373; N -1.230 1.109 -0.634; H -3.399 1.780 -3.158; H -3.183 0.239 -2.290; H -1.860 0.888 -3.258; H -2.996 2.200 -0.732; H -1.667 2.836 -1.697; Cl -0.065 -0.175 2.364; Cl -0.056 -2.072 -1.233; Cl 2.150 0.491 -0.981"}}], "notes_on_the_results": {"doubts": ["ωB97M-V is 0.43 eV from CCSD(T) for e⁻ + Ta(NEt)Cl3 → TaCl3 + NEt⁺ (rearranged) + 2 e⁻ (and over 0.35 eV for 3 more thresholds), so the main value is unsure.", "The methods disagree on the spin of TaCl3: the triplet is lower in PBE0-D3(BJ), by up to 0.03 eV. The relaxed TaCl3 is taken as the singlet in every method.", "In ωB97M-V, TaCl3 is a mixture of spins (⟨S²⟩ is 0.43, against 0.00 for a pure singlet), and no energy is corrected for that.", "The doublet of TaCl3⁻ lies too close to its quartet to be sure of its spin.", "In the reference determinant of CCSD(T), NEt⁻ is a mixture of spins (⟨S²⟩ is 1.16, against 0.75 for a pure doublet), which makes CCSD(T) less sure."]}, "run_times": ["ωB97X-D3(BJ) relaxations of a neutral species, with its vibrations, and its single points in four functionals and with spin–orbit coupling, and its ions at that structure, its Hartree–Fock orbitals and its dipole in small fields, in PySCF, 2 runs (11 to 12 atoms): 988 to 1,931 s each on 8 vCPUs (AMD EPYC).", "CCSD(T) in a quadruple-zeta basis, in PySCF, 6 runs (12 atoms): 1,026 to 12,718 s each on 32 vCPUs (AMD EPYC, Intel Xeon).", "search over the ions' shapes, conformers and spins, with the learned potential OrbMol-v2, 4 runs (4 to 12 atoms): 21 to 63 s each on 4 vCPUs (AMD EPYC).", "ωB97X-D3(BJ) relaxations of a cation, with its vibrations, and its single points in four functionals and with spin–orbit coupling, in PySCF, 2 runs (11 to 12 atoms): 1,020 to 2,239 s each on 8 vCPUs (AMD EPYC).", "ωB97X-D3(BJ) relaxations of an anion, with its vibrations, and its single points in four functionals and with spin–orbit coupling, in PySCF, 2 runs (11 to 12 atoms): 1,622 to 2,420 s each on 8 vCPUs (AMD EPYC, Intel Xeon).", "ωB97X-D3(BJ) relaxations of a neutral species, with its vibrations, and its single points in four functionals and with spin–orbit coupling, and its ions at that structure, its Hartree–Fock orbitals and its dipole in small fields, in PySCF, 3 runs (1 to 8 atoms): 20 to 1,350 s each on 4 vCPUs (AMD EPYC).", "CCSD(T) in a quadruple-zeta basis, in PySCF, 12 runs (4 to 11 atoms): 486 to 5,191 s each on 16 vCPUs (AMD EPYC, Intel Xeon).", "ωB97X-D3(BJ) relaxations of a cation, with its vibrations, and its single points in four functionals and with spin–orbit coupling, in PySCF, 4 runs (1 to 8 atoms): 14 to 685 s each on 4 vCPUs (AMD EPYC, Intel Xeon).", "ωB97X-D3(BJ) relaxations of an anion, with its vibrations, and its single points in four functionals and with spin–orbit coupling, in PySCF, 3 runs (1 to 8 atoms): 13 to 2,117 s each on 4 vCPUs (AMD EPYC, Intel Xeon).", "search over shapes, conformers and spins, with the learned potential OrbMol-v2 (8 atoms): 15 s on 4 vCPUs (AMD EPYC).", "CCSD(T) in a quadruple-zeta basis, in PySCF, 6 runs (1 to 8 atoms): 6 to 192 s each on 4 vCPUs (AMD EPYC)."]}